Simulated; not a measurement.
{"formula": "ZrCoB4", "space_group": "Pbam", "property": "Bader charges", "method": {"name": "r²SCAN, with Bader's analysis of the density", "program": "our DFT code", "known_error": "In our tests on over 100 crystals, our DFT code's and VASP's mean charges of an element differed by 0.01 e in the median, and by about 0.3 e at most, in perchlorates, where our DFT code's match a calculation with all the electrons."}, "notes": ["Sites are numbered by element in the order of the structure's list, and are given only where an element's atoms differ by 0.05 e or more.", "A Bader charge is not an oxidation state: in a salt it's usually smaller, and in an alloy it also counts how the atoms share the space.", "Our own script averages the atoms' charges, and gives any maximum of the density on a bond between two like atoms of a non-metal or metalloid to those atoms.", "Electrons between the atoms, as in an electride, count as an atom's unless the density has a maximum there."], "values": {"mean_charges_e": {"Zr": 1.87, "Co": 0.26, "B": -0.53}, "charges_of_unlike_sites_e": {"B1": -0.53, "B2": -0.57, "B3": -0.49, "B4": -0.54}, "mean_basin_volumes_Å3": {"Zr": 11.3, "Co": 9.2, "B": 7.9}}, "structure": {"cell": {"a": 5.774, "b": 11.209, "c": 3.229}, "sites": [["Zr", "4g", 0.1284, 0.1512, 0], ["Co", "4g", 0.137, 0.411, 0], ["B", "4h", 0.0233, 0.6929, 0.5], ["B", "4h", 0.1137, 0.5471, 0.5], ["B", "4h", 0.1335, 0.9669, 0.5], ["B", "4h", 0.2118, 0.8131, 0.5]], "relaxed_in": "r²SCAN", "starting_structure": "a calculated one from the Open Quantum Materials Database"}, "ground_state": {"method": "r²SCAN", "program": "our DFT code", "energy_above_hull_meV_per_atom": 0, "magnetic_order": "none"}, "run_times": {"this_property": ["Our DFT code, r²SCAN single point with Bader charges (24 atoms, 396 k-points): 27 s on 16 vCPUs (AMD EPYC)."]}}